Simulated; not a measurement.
{"formula": "C5H4O2N2", "space_group": "P2_1", "property": "band gap", "method": {"name": "HSE06, without phonons or spin–orbit coupling, but for the values that name the coupling", "program": "dft", "known_error": "In our tests on crystals of molecules or rare-gas atoms, HSE06's gap was 2 to 4.6 eV narrower than our G₀W₀'s and 3.8 narrower than one measured band gap, though 0.3 above one edge of absorption."}, "notes": ["HSE06's band edges were sought on its k-mesh, at points where the ground state's bands lie at or near their edges, and where its own levels pointed to a narrower gap. So a place that symmetry doesn't fix is usually taken from those bands, and is only rough.", "Coordinates of k are in the reciprocal axes of the conventional cell."], "values": {"band_gap_eV": 4.32, "gap_type": "indirect, but nearly direct", "valence_top_at": "Γ", "conduction_bottom_at": "near k = (0.07, 0, −0.17)", "least_direct_gap_eV": 4.33, "least_direct_gap_at": "near k = (0.05, 0, −0.02)", "band_gap_with_spin_orbit_eV": 4.32}, "structure": {"cell": {"a": 3.537, "b": 11.146, "c": 6.169, "beta": 94.07}, "sites": [["C", "2a", 0.0761, 0, 0.0327], ["C", "2a", 0.1537, 0.1147, 0.9566], ["C", "2a", 0.2779, 0.9178, 0.7247], ["C", "2a", 0.3534, 0.0314, 0.6458], ["C", "2a", 0.3574, 0.8073, 0.5971], ["H", "2a", 0.0404, 0.4881, 0.8106], ["H", "2a", 0.0973, 0.1943, 0.0496], ["H", "2a", 0.404, 0.252, 0.6581], ["H", "2a", 0.468, 0.0458, 0.4898], ["O", "2a", 0.271, 0.7074, 0.6561], ["O", "2a", 0.4699, 0.3314, 0.5802], ["N", "2a", 0.1368, 0.9019, 0.9181], ["N", "2a", 0.2916, 0.1292, 0.7628]], "relaxed_in": "r²SCAN+rVV10", "starting_structure": "a measured one from the Crystallography Open Database"}, "ground_state": {"method": "r²SCAN+rVV10", "program": "dft", "energy_above_hull_meV_per_atom": 244, "band_gap_eV": 3.09, "magnetic_order": "none"}, "notes_on_the_results": {"notes": ["At their nearest, the two edges' k-points lie 0.21 Å⁻¹ apart.", "Spin–orbit coupling doesn't change the gap in r²SCAN on this structure, and so is taken not to change HSE06's.", "The remaining notes are on the crystal's structure and ground state.", "Its volume ends 8% smaller than in the measured structure from which it began. The calculation leaves out thermal and zero-point expansion.", "Another structure of this formula, a measured one (COD 2237770) in space group P2_1/m, made of separate C₅H₄O₂N₂ molecules whose atoms are bonded differently, lies 15 meV per atom below the crystal."]}, "run_times": {"this_property": ["HSE06 single point with band energies (26 atoms, 24 k-points, bands at 7 k-points): 17 s on 16 vCPUs (Intel Xeon).", "r²SCAN single point (26 atoms, 48 k-points): 9 s on 4 vCPUs (AMD EPYC).", "r²SCAN single point (26 atoms, 160 k-points): 12 s on 16 vCPUs (Intel Xeon).", "r²SCAN single point with band energies, 2 runs (26 atoms, 48 k-points): 10 s (bands at 41 k-points) and 13 s (bands at 101 k-points) on 16 vCPUs (Intel Xeon).", "r²SCAN single point with band energies (26 atoms, 48 k-points, bands at 10 k-points): 8 s on 4 vCPUs (AMD EPYC).", "r²SCAN+SOC single point with band energies (26 atoms, 48 k-points, with a search for the band edges over many further k-points): 41 s on 16 vCPUs (Intel Xeon).", "Together these used 26 vCPU-minutes.", "Of these, the runs added for a study of the band edges with spin–orbit coupling (methods run: r²SCAN, r²SCAN+SOC) used 21 vCPU-minutes.", "A calculation may also rest on runs that weren't added for it."]}}